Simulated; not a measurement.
{"fragment": "P2", "formula": "P2", "face": "Ru(10-15)", "about": "Part of a survey of atoms and small clusters of C, B, Si and P, some with N or O, which a precursor or co-reactant might leave in the thermal atomic layer deposition of Ru on itself. The slab was cut from the crystal at rev-vdW-DF2's lattice (a = 2.711, c = 4.276 Å), and is 7.2 Å thick, with its lowest 50% of atoms held. It has narrow (0001) terraces, between steps of both close-packed sorts. In rev-vdW-DF2's tests of this slab with Cl, CO and an adatom, a finer k-mesh than the energies' moved an energy of adsorption by up to 0.01 eV (0.6%), a wider cell (where the site was the same) by 0.01 eV (0.6%), and more held layers by 0.13 eV (7.0%), where the percentages are of those energies' mean size.", "method": "Plane-wave PAW DFT. rev-vdW-DF2 made the structures and vibrations, from starts that learned potentials proposed, and r²SCAN+rVV10, optB88-vdW and RPBE are single points on those structures. optB88-vdW is close kin to rev-vdW-DF2, so their agreement shows little, and RPBE has no dispersion, so it binds large fragments too weakly. A star marks what is adsorbed. Each fragment is alone in its cell on a clean face, where a film that grows is crowded and rough. Energies are electronic, with no zero-point energy unless they say so. The slab is Ru80, with its lowest 40 atoms held, in a cell of 1.35 nm² by 22.5 Å, with a dipole correction. Its k-mesh is 2×2 shifted for structures and 3×3 for energies, which are extrapolated from a Gaussian smearing of 0.2 eV. Each energy had a search for lower electronic states. rev-vdW-DF2's also tested for a magnet, and the other methods have spin only where it found one. Free molecules and solids were relaxed in rev-vdW-DF2 too, in cells and meshes of their own, and each method has one cutoff for them and the slab. Atoms count as bonded within 1.22 times the sum of their covalent radii plus 0.1 Å, and hollows of different stacking aren't told apart. Wavenumbers are with the slab held still, so by the reduced mass the stretch of a bond to one of its atoms is too low, by up to about half where that atom is much the lighter.", "search": "The learned potential PET-MAD relaxed 40 starts, which were made by docking it at random sites. It then tried 16 changes to the lowest. Another learned potential relaxed 48 more starts. DFT relaxed 5 of the proposed structures.", "known_errors": ["Against 9 binding energies of H, O and small molecules on Ru, Rh and Ir, derived from measurements, the mean absolute error was 0.33 eV (29% of the mean size) in rev-vdW-DF2, 0.49 (43%) in r²SCAN+rVV10, 0.33 (29%) in optB88-vdW and 0.29 (25%) in RPBE. In rev-vdW-DF2, all of them were too strong. RPBE's error is mostly that of NH₃ and two alkanes, which it binds too weakly or not at all. In rev-vdW-DF2, 7 differences between them of over 0.2 eV (0.61 on average) were 25% off, and 100% had the right sign. So rev-vdW-DF2 missed our pass mark (0.2 eV and 25%, with differences under 50% off and 85% right in sign). Trends between faces are barely tested. No measured case had a halogen, a precursor or a large ligand, or was on Mo or a compound.", "No measured case had B, Si, P, a bare cluster or a C–C scission, and the error in an energy of formation grows with each atom.", "A random 75 early fragments were searched again, about three times as hard and from another seed. In rev-vdW-DF2 that found a state over 0.1 eV lower (3% of a mean formation energy) in 6 of them, by at most 0.8 eV. The larger ones among them had had about 50 to 65 starts on PET-MAD, where later ones have 112."], "first_starts_that_became_something_else_on_PET-MAD": {"2 P*": 27}, "formation_energy_eV": {"reaction": "2 PH3(g) → P2* + 3 H2(g)", "rev-vdW-DF2": -4.18, "r²SCAN+rVV10": -4.43, "optB88-vdW": -3.92, "RPBE": -3.23, "range": "1.20 eV, 30% of their mean size (0.51 eV without RPBE)", "signs": "agree"}, "formation_energy_per_atom_eV": {"rev-vdW-DF2": -2.09, "r²SCAN+rVV10": -2.22, "optB88-vdW": -1.96, "RPBE": -1.62}, "in_rev-vdW-DF2": {"bonded": "P to 3 Ru; P to 4 Ru", "bonds_to_the_slab_Å": {"P1–Ru(s)": [2.33, 2.35, 2.73], "P2–Ru(s)": [2.36, 2.37, 2.41, 2.44]}, "own_bonds_Å": {"P1–P2": 2.31}, "bader_charge_e": -0.29, "bader_charges_e": {"P1": -0.11, "P2": -0.19}, "work_function_eV": {"clean": 4.87, "with_it": 4.92}, "d_band_centre_of_the_bonded_atoms_when_clean_eV": -1.46, "largest_move_of_a_slab_atom_Å": 0.1, "wavenumbers_cm-1": "106 190 216 247 290 332", "poses_and_their_eV_above_it_on_the_structures_mesh": [["P to 3 Ru; P to 4 Ru", 0.0], ["P to 5 Ru; P to 2 Ru", 0.13], ["P to 5 Ru; P to 3 Ru", 0.26], ["P to 2 Ru; P to 5 Ru", 0.36]], "structure_Å": "P1 0.00 0.00 0.93; P2 1.94 -1.16 0.46; Ru(s) 1.28 0.17 -1.47; Ru(s) -0.82 -1.45 -0.70; Ru(s) -1.08 1.30 -0.70; Ru(s) 1.59 -2.57 -1.47; Ru(s) 3.92 -2.32 -0.10; Ru(s) 3.61 0.42 -0.11"}, "doubts": ["Some of these results are doubtful; see the notes after them."], "notes_on_the_results": {"doubts": ["In DFT 1 of its 5 starts didn't stay whole, and the lowest of those became 2 P*, so this minimum may be a high and short-lived one, whose energy is no guide to how strongly the face binds it."]}, "run_times": ["a search for a fragment's poses with the learned potential PET-MAD (82 atoms): 193 s on 16 vCPUs (AMD EPYC).", "relaxations with a learned potential, and not DFT (82 atoms): 6 s on one shared H100.", "rev-vdW-DF2 relaxation of a slab, 6 runs (80 to 82 atoms): 45 to 202 s each on 16 vCPUs (AMD EPYC, Intel Xeon).", "rev-vdW-DF2 single point on a slab, with a search for lower electronic states, 3 runs (80 to 82 atoms): 29 to 865 s each on 16 vCPUs (AMD EPYC, Intel Xeon).", "r²SCAN+rVV10 single point on a slab, with a search for lower electronic states, 2 runs (80 to 82 atoms): 156 to 178 s each on 16 vCPUs (AMD EPYC).", "optB88-vdW single point on a slab, with a search for lower electronic states, 2 runs (80 to 82 atoms): 54 to 71 s each on 16 vCPUs (AMD EPYC).", "RPBE single point on a slab, with a search for lower electronic states, 2 runs (80 to 82 atoms): 37 to 82 s each on 16 vCPUs (AMD EPYC, Intel Xeon).", "rev-vdW-DF2 force constants of an adsorbate by finite differences in the DFT code (82 atoms): 316 s on 16 vCPUs (AMD EPYC)."]}